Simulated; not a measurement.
{"material": "amorphous Er₀.₆Si₀.₄O₁.₇ on Si", "family": "amorphous insulators on silicon, germanium and other cubic channels", "design": {"channel": "Si", "host": "Er", "guest": "Si", "share": 0.4, "nitrogen": 0}, "what": "one periodic stack of amorphous Er₀.₆Si₀.₄O₁.₇ and Si(001), with two interfaces", "formula": "Er26O89Si105", "method": "A stack is periodic, with two abrupt interfaces on Si(001), and has no native oxide, interlayer, hydrogen or fixed charge. The insulator has just enough extra anions to take the electrons of the faces' cut bonds. The insulator was melted and quenched between the faces by the learned potential PET-MAD, with every mass set to 25 u, under restraints that keep the channel whole, its back bonds free of anions, the anions apart and the film unpolarised. Then r²SCAN relaxed it for up to about eight steps at one k-point, with the channel's inner planes held, and lined up the two sides by the potentials at their atoms. The insulator's edges are medians over 6 cells of the glass alone, which PET-MAD quenched and r²SCAN relaxed. They are from PBE0 with 1/ε∞ of exact exchange, in one snapshot of PET-MAD's zero-point and 300 K vibrations. The channel's edges are HSE06's at r²SCAN's lattice, with the valence edge raised as spin–orbit coupling raises r²SCAN's. The code is our DFT code, but for the channel's lattice and spin–orbit shift and the glass's ε∞, which are VASP's.", "check_against_measurements": {"summary": "This method failed its check, against internal photoemission from one group on 12 channels and photoemission from seven groups on silicon. Between channels, a change in the insulator's conduction edge over the channel's valence edge was 0.68 eV off (root mean square), where 0.5 was allowed and predicting no change gives 0.70. A change of insulator was 0.69 eV off for electrons, against 0.64, and 0.87 for holes, against 0.92. Without silica, both were about twice as far off as predicting no change. Against internal photoemission, the conduction edges of insulators other than silica lay 0.5 eV too low on silicon, on average, and 0.5 eV too high on germanium. Barriers for holes were 0.7 eV too high on average, and Al₂O₃'s and HfO₂'s on silicon 0.9 to 2.3 eV too high. Nine of the alloy channels weren't compared, SiGe among them. The channel's gap, which the barrier for electrons subtracts, is unchecked, as are the density, the permittivity and the bonds.", "properties": {}}, "known_limit": "Where our DFT code holds a lanthanide's 4f shell in the core, it uses pslibrary's PAW files with an added f projector. That projector was set by agreement with VASP, so a repeat in VASP isn't wholly independent.", "caveats": ["The potential feels no long-range field, and it sets where the ions near the interface end up, and so the interface's dipole. Melting eight pairs again in r²SCAN moved their mean barriers by up to 0.7 eV, and the standard errors leave that out.", "A stack has a gap if r²SCAN gives it over 0.3 eV at its one k-point. The others are averaged in, and the mean is unsound if they are the majority.", "The learned potential treated Er as Y. DFT has Er with its 4f shell in the core, so the edges leave out any 4f levels.", "By our own rule, a cell is partly crystallised if its cations' strongest Bragg peak is over half a perfect crystal's. Glassy ones have 0.15 to 0.4 of it, and some lie between.", "The hybrid's gaps of these glasses can miss those of real films by about 2 eV either way. Silica's is 9.9 eV against a measured 8.9 (Afanas'ev and Stesmans, 2000)."], "this_stack": {"electron_barrier_ev": 2.341, "hole_barrier_ev": 3.392, "r2scan_gap_at_one_k_point_ev": 0.667}, "mean_of_all_stacks": {"electron_barrier_ev": 2.147, "hole_barrier_ev": 3.586, "percent_with_a_gap": 100.0}, "partly_crystallised": false, "strongest_bragg_peak_of_the_cations": 0.226, "mean_atom_of_the_channel_faces": {"bonds_to_insulator_anions": 2.062, "bonds_to_insulator_cations": 0.0, "bonds_along_the_face": 0.0, "share_with_under_four_bonds": 0.062}, "largest_force_left_ev_angstrom": 0.258, "quench_ps": 13.8, "structure_from_learned_potential": {"lattice_angstrom": [[10.88, 0.0, 0.0], [0.0, 10.88, 0.0], [0.0, 0.0, 31.018]], "sites_fractional": [["Si", 0.9718, 0.9745, 0.4416], ["Si", 0.2535, 0.2614, 0.4467], ["Si", 0.0203, 0.5245, 0.4328], ["Si", 0.244, 0.7079, 0.4579], ["Si", 0.5291, 0.0083, 0.4454], ["Si", 0.7274, 0.2248, 0.4383], ["Si", 0.4788, 0.4576, 0.4384], ["Si", 0.7789, 0.7557, 0.4327], ["Si", 0.1309, 0.3712, 0.3951], ["Si", 0.3734, 0.1214, 0.4021], ["Si", 0.1233, 0.8755, 0.3973], ["Si", 0.3738, 0.6277, 0.3981], ["Si", 0.6205, 0.3625, 0.3927], ["Si", 0.8744, 0.1205, 0.3957], ["Si", 0.6267, 0.8709, 0.3956], ["Si", 0.8853, 0.6271, 0.387], ["Si", 0.9998, 0.249, 0.3521], ["Si", 0.2507, 0.9998, 0.3545], ["Si", 0.0084, 0.758, 0.3484], ["Si", 0.252, 0.5016, 0.3516], ["Si", 0.4929, 0.2398, 0.3511], ["Si", 0.7489, 0.9991, 0.3509], ["Si", 0.4983, 0.7489, 0.352], ["Si", 0.7475, 0.497, 0.3508], ["Si", 0.125, 0.125, 0.3069], ["Si", 0.375, 0.375, 0.3069], ["Si", 0.125, 0.625, 0.3069], ["Si", 0.375, 0.875, 0.3069], ["Si", 0.625, 0.125, 0.3069], ["Si", 0.875, 0.375, 0.3069], ["Si", 0.625, 0.625, 0.3069], ["Si", 0.875, 0.875, 0.3069], ["Si", 0.0, 0.0, 0.2631], ["Si", 0.25, 0.25, 0.2631], ["Si", 0.0, 0.5, 0.2631], ["Si", 0.25, 0.75, 0.2631], ["Si", 0.5, 0.0, 0.2631], ["Si", 0.75, 0.25, 0.2631], ["Si", 0.5, 0.5, 0.2631], ["Si", 0.75, 0.75, 0.2631], ["Si", 0.125, 0.375, 0.2192], ["Si", 0.375, 0.125, 0.2192], ["Si", 0.125, 0.875, 0.2192], ["Si", 0.375, 0.625, 0.2192], ["Si", 0.625, 0.375, 0.2192], ["Si", 0.875, 0.125, 0.2192], ["Si", 0.625, 0.875, 0.2192], ["Si", 0.875, 0.625, 0.2192], ["Si", 0.0, 0.25, 0.1754], ["Si", 0.25, 0.0, 0.1754], ["Si", 0.0, 0.75, 0.1754], ["Si", 0.25, 0.5, 0.1754], ["Si", 0.5, 0.25, 0.1754], ["Si", 0.75, 0.0, 0.1754], ["Si", 0.5, 0.75, 0.1754], ["Si", 0.75, 0.5, 0.1754], ["Si", 0.125, 0.125, 0.1315], ["Si", 0.375, 0.375, 0.1315], ["Si", 0.125, 0.625, 0.1315], ["Si", 0.375, 0.875, 0.1315], ["Si", 0.625, 0.125, 0.1315], ["Si", 0.875, 0.375, 0.1315], ["Si", 0.625, 0.625, 0.1315], ["Si", 0.875, 0.875, 0.1315], ["Si", 0.0008, 0.0006, 0.0852], ["Si", 0.2495, 0.2529, 0.0831], ["Si", 0.0029, 0.4993, 0.0862], ["Si", 0.2395, 0.7588, 0.0868], ["Si", 0.4966, 0.0076, 0.0863], ["Si", 0.7498, 0.249, 0.0883], ["Si", 0.4922, 0.5077, 0.0876], ["Si", 0.7452, 0.7518, 0.0879], ["Si", 0.1241, 0.3803, 0.0363], ["Si", 0.3812, 0.1332, 0.0375], ["Si", 0.1184, 0.8774, 0.0368], ["Si", 0.3607, 0.633, 0.0436], ["Si", 0.6233, 0.3807, 0.0487], ["Si", 0.8724, 0.1265, 0.0421], ["Si", 0.6192, 0.8771, 0.0439], ["Si", 0.8763, 0.6319, 0.0455], ["Si", 0.9652, 0.2746, 0.9961], ["Si", 0.2641, 0.9938, 0.9939], ["Si", 0.98, 0.7471, 0.9928], ["Si", 0.2175, 0.5457, 0.9941], ["Si", 0.5111, 0.2774, 0.9971], ["Si", 0.7706, 0.9726, 0.0014], ["Si", 0.4661, 0.7776, 0.0022], ["Si", 0.7645, 0.4874, 0.0071], ["O", 0.4597, 0.7852, 0.5531], ["O", 0.3761, 0.4334, 0.8434], ["O", 0.9842, 0.6235, 0.6197], ["O", 0.1546, 0.3692, 0.8705], ["Er", 0.4248, 0.8071, 0.7166], ["O", 0.8964, 0.8469, 0.6942], ["O", 0.5873, 0.1161, 0.7407], ["O", 0.126, 0.067, 0.8253], ["O", 0.8063, 0.1332, 0.7947], ["O", 0.0084, 0.9514, 0.8948], ["O", 0.4429, 0.3858, 0.9723], ["Si", 0.8909, 0.2423, 0.8135], ["Er", 0.6253, 0.7205, 0.8307], ["O", 0.4541, 0.6727, 0.871], ["Er", 0.7801, 0.4757, 0.51], ["O", 0.6473, 0.6061, 0.551], ["Er", 0.5337, 0.6813, 0.4961], ["Si", 0.7334, 0.7215, 0.5672], ["O", 0.7869, 0.6789, 0.7766], ["Er", 0.0923, 0.1292, 0.8993], ["O", 0.087, 0.6829, 0.709], ["Er", 0.0915, 0.864, 0.8371], ["O", 0.5897, 0.878, 0.6864], ["O", 0.2017, 0.512, 0.6486], ["Er", 0.8237, 0.8835, 0.9025], ["O", 0.195, 0.4873, 0.7932], ["O", 0.249, 0.8451, 0.779], ["O", 0.9922, 0.3915, 0.681], ["O", 0.3061, 0.3305, 0.7039], ["O", 0.6855, 0.1477, 0.8858], ["O", 0.3836, 0.4988, 0.5772], ["O", 0.5918, 0.4064, 0.8864], ["O", 0.0965, 0.559, 0.5516], ["O", 0.3505, 0.5945, 0.7345], ["O", 0.3304, 0.6314, 0.4927], ["O", 0.5116, 0.9407, 0.4933], ["O", 0.5326, 0.4111, 0.7372], ["Er", 0.0985, 0.5488, 0.9037], ["Si", 0.1652, 0.1443, 0.5994], ["O", 0.4779, 0.5181, 0.6627], ["O", 0.3618, 0.7569, 0.6504], ["Si", 0.026, 0.8167, 0.7169], ["O", 0.7293, 0.6895, 0.8931], ["O", 0.6202, 0.9024, 0.8646], ["Er", 0.7963, 0.3194, 0.8984], ["O", 0.2698, 0.5343, 0.9442], ["O", 0.0958, 0.6322, 0.9808], ["O", 0.9803, 0.2327, 0.9464], ["O", 0.1225, 0.6195, 0.4539], ["Si", 0.359, 0.9123, 0.8066], ["Si", 0.0095, 0.6691, 0.5708], ["O", 0.7215, 0.2025, 0.5764], ["O", 0.9903, 0.8399, 0.7683], ["O", 0.8771, 0.8242, 0.8371], ["O", 0.0347, 0.1122, 0.5762], ["Si", 0.5287, 0.4018, 0.839], ["Er", 0.4766, 0.5361, 0.9273], ["Er", 0.7666, 0.0846, 0.7246], ["Er", 0.6201, 0.0696, 0.8177], ["Er", 0.2617, 0.4701, 0.5263], ["Er", 0.4488, 0.8637, 0.9058], ["Si", 0.8454, 0.8145, 0.7862], ["O", 0.6196, 0.2206, 0.964], ["O", 0.5142, 0.7198, 0.9569], ["O", 0.5808, 0.5228, 0.8134], ["Er", 0.8794, 0.1902, 0.5386], ["O", 0.4823, 0.0525, 0.9237], ["O", 0.7422, 0.9119, 0.7711], ["O", 0.5333, 0.0043, 0.5826], ["O", 0.8713, 0.864, 0.4505], ["O", 0.9069, 0.3771, 0.5558], ["Er", 0.4851, 0.65, 0.6083], ["O", 0.3096, 0.894, 0.8559], ["O", 0.4664, 0.8068, 0.7938], ["O", 0.5389, 0.2506, 0.634], ["O", 0.8566, 0.38, 0.9881], ["O", 0.2196, 0.8411, 0.4788], ["Er", 0.1677, 0.4719, 0.7175], ["Er", 0.1707, 0.7082, 0.6437], ["Er", 0.431, 0.2303, 0.751], ["O", 0.8128, 0.3686, 0.8201], ["O", 0.5596, 0.4874, 0.4811], ["O", 0.8732, 0.873, 0.9843], ["Er", 0.1448, 0.9502, 0.5333], ["O", 0.9309, 0.2113, 0.8629], ["Si", 0.8431, 0.3903, 0.6869], ["O", 0.9221, 0.7035, 0.9403], ["O", 0.1629, 0.1192, 0.6523], ["O", 0.5398, 0.2729, 0.8139], ["O", 0.6298, 0.1168, 0.4532], ["Si", 0.1372, 0.1633, 0.7868], ["O", 0.9352, 0.4779, 0.4706], ["O", 0.7229, 0.6706, 0.4701], ["O", 0.0912, 0.7939, 0.5748], ["O", 0.7183, 0.546, 0.9595], ["O", 0.155, 0.6758, 0.8565], ["O", 0.3521, 0.0162, 0.6944], ["Si", 0.4791, 0.5345, 0.7149], ["O", 0.8722, 0.6882, 0.5491], ["Si", 0.205, 0.0404, 0.6942], ["O", 0.7771, 0.2817, 0.4829], ["Si", 0.5438, 0.9077, 0.5456], ["O", 0.5733, 0.6493, 0.7242], ["Er", 0.3205, 0.6478, 0.8148], ["O", 0.017, 0.2525, 0.7836], ["O", 0.132, 0.9065, 0.6939], ["Er", 0.7339, 0.7298, 0.6885], ["O", 0.414, 0.0452, 0.7966], ["O", 0.6995, 0.7259, 0.6178], ["O", 0.3658, 0.88, 0.9808], ["O", 0.2539, 0.2569, 0.7991], ["O", 0.195, 0.2933, 0.594], ["Er", 0.7207, 0.4683, 0.7645], ["Er", 0.3615, 0.369, 0.636], ["O", 0.8942, 0.4997, 0.9019], ["Si", 0.6145, 0.107, 0.9294], ["O", 0.7139, 0.0065, 0.9522], ["Er", 0.5243, 0.0358, 0.6501], ["O", 0.7946, 0.5275, 0.6995], ["O", 0.0032, 0.0331, 0.4886], ["O", 0.3593, 0.3786, 0.4584], ["O", 0.1657, 0.109, 0.7391], ["O", 0.7816, 0.3467, 0.6409], ["O", 0.7174, 0.1128, 0.6561], ["O", 0.2106, 0.0544, 0.9511], ["Si", 0.2363, 0.3845, 0.8278], ["O", 0.7989, 0.3012, 0.7258], ["Er", 0.0289, 0.4238, 0.6108], ["O", 0.6846, 0.8449, 0.5413], ["Si", 0.6887, 0.2332, 0.6254], ["Si", 0.8136, 0.6077, 0.9236], ["O", 0.2615, 0.0537, 0.5763]]}, "structure_after_r2scan": {"lattice_angstrom": [[10.88, 0.0, 0.0], [0.0, 10.88, 0.0], [0.0, 0.0, 31.018]], "sites_fractional": [["Si", 0.9688, 0.9717, 0.4447], ["Si", 0.2552, 0.2591, 0.4496], ["Si", 0.0218, 0.5237, 0.4339], ["Si", 0.2534, 0.6944, 0.4603], ["Si", 0.5344, 0.003, 0.4479], ["Si", 0.7296, 0.2213, 0.4415], ["Si", 0.4832, 0.4515, 0.4406], ["Si", 0.7764, 0.7548, 0.4339], ["Si", 0.1335, 0.3689, 0.3973], ["Si", 0.3755, 0.1196, 0.4054], ["Si", 0.1109, 0.8899, 0.394], ["Si", 0.3789, 0.6222, 0.3994], ["Si", 0.6245, 0.3586, 0.394], ["Si", 0.8769, 0.1196, 0.3965], ["Si", 0.6278, 0.8704, 0.3963], ["Si", 0.8832, 0.624, 0.3889], ["Si", 0.002, 0.2504, 0.3528], ["Si", 0.2548, 0.0033, 0.3547], ["Si", 0.0045, 0.7538, 0.349], ["Si", 0.251, 0.4992, 0.3525], ["Si", 0.4932, 0.2379, 0.3523], ["Si", 0.7494, 0.9988, 0.3515], ["Si", 0.4986, 0.7483, 0.3527], ["Si", 0.7471, 0.4961, 0.3511], ["Si", 0.125, 0.125, 0.3069], ["Si", 0.375, 0.375, 0.3069], ["Si", 0.125, 0.625, 0.3069], ["Si", 0.375, 0.875, 0.3069], ["Si", 0.625, 0.125, 0.3069], ["Si", 0.875, 0.375, 0.3069], ["Si", 0.625, 0.625, 0.3069], ["Si", 0.875, 0.875, 0.3069], ["Si", 0.0, 0.0, 0.2631], ["Si", 0.25, 0.25, 0.2631], ["Si", 0.0, 0.5, 0.2631], ["Si", 0.25, 0.75, 0.2631], ["Si", 0.5, 0.0, 0.2631], ["Si", 0.75, 0.25, 0.2631], ["Si", 0.5, 0.5, 0.2631], ["Si", 0.75, 0.75, 0.2631], ["Si", 0.125, 0.375, 0.2192], ["Si", 0.375, 0.125, 0.2192], ["Si", 0.125, 0.875, 0.2192], ["Si", 0.375, 0.625, 0.2192], ["Si", 0.625, 0.375, 0.2192], ["Si", 0.875, 0.125, 0.2192], ["Si", 0.625, 0.875, 0.2192], ["Si", 0.875, 0.625, 0.2192], ["Si", 0.0, 0.25, 0.1754], ["Si", 0.25, 0.0, 0.1754], ["Si", 0.0, 0.75, 0.1754], ["Si", 0.25, 0.5, 0.1754], ["Si", 0.5, 0.25, 0.1754], ["Si", 0.75, 0.0, 0.1754], ["Si", 0.5, 0.75, 0.1754], ["Si", 0.75, 0.5, 0.1754], ["Si", 0.125, 0.125, 0.1315], ["Si", 0.375, 0.375, 0.1315], ["Si", 0.125, 0.625, 0.1315], ["Si", 0.375, 0.875, 0.1315], ["Si", 0.625, 0.125, 0.1315], ["Si", 0.875, 0.375, 0.1315], ["Si", 0.625, 0.625, 0.1315], ["Si", 0.875, 0.875, 0.1315], ["Si", 0.0013, 0.9995, 0.0854], ["Si", 0.2496, 0.2523, 0.0832], ["Si", 0.0038, 0.498, 0.0863], ["Si", 0.2406, 0.7575, 0.087], ["Si", 0.4979, 0.0062, 0.0863], ["Si", 0.75, 0.2492, 0.0884], ["Si", 0.4931, 0.5065, 0.088], ["Si", 0.7462, 0.7504, 0.0878], ["Si", 0.1235, 0.3788, 0.0356], ["Si", 0.3811, 0.1316, 0.038], ["Si", 0.1199, 0.8754, 0.0372], ["Si", 0.3617, 0.6301, 0.0439], ["Si", 0.6231, 0.3803, 0.0485], ["Si", 0.8715, 0.1247, 0.0423], ["Si", 0.6194, 0.8741, 0.0433], ["Si", 0.8768, 0.6286, 0.0457], ["Si", 0.9638, 0.2708, 0.9961], ["Si", 0.2664, 0.9909, 0.9951], ["Si", 0.9819, 0.7443, 0.9939], ["Si", 0.2183, 0.5448, 0.9944], ["Si", 0.5114, 0.2737, 0.998], ["Si", 0.7735, 0.9686, 0.0017], ["Si", 0.4656, 0.774, 0.002], ["Si", 0.7658, 0.4846, 0.0069], ["O", 0.4722, 0.7744, 0.5566], ["O", 0.385, 0.4318, 0.8471], ["O", 0.0014, 0.6064, 0.6192], ["O", 0.159, 0.3783, 0.8714], ["Er", 0.4323, 0.7933, 0.7165], ["O", 0.9128, 0.8177, 0.6933], ["O", 0.5937, 0.1144, 0.746], ["O", 0.1363, 0.0613, 0.8277], ["O", 0.8067, 0.131, 0.7987], ["O", 0.0155, 0.9435, 0.8962], ["O", 0.4458, 0.3809, 0.9715], ["Si", 0.8985, 0.238, 0.815], ["Er", 0.6283, 0.715, 0.8313], ["O", 0.4611, 0.6685, 0.871], ["Er", 0.7861, 0.4718, 0.5122], ["O", 0.6542, 0.5981, 0.5524], ["Er", 0.5358, 0.6708, 0.4998], ["Si", 0.7428, 0.7099, 0.5699], ["O", 0.7909, 0.6742, 0.782], ["Er", 0.0935, 0.1186, 0.9012], ["O", 0.1135, 0.6742, 0.7091], ["Er", 0.0983, 0.8604, 0.8373], ["O", 0.5923, 0.8631, 0.6855], ["O", 0.2142, 0.4995, 0.6499], ["Er", 0.8307, 0.8774, 0.9019], ["O", 0.2096, 0.4864, 0.794], ["O", 0.2538, 0.8395, 0.7818], ["O", 0.0007, 0.3883, 0.681], ["O", 0.3202, 0.3276, 0.7069], ["O", 0.6917, 0.1496, 0.8878], ["O", 0.3978, 0.491, 0.5806], ["O", 0.601, 0.4057, 0.8896], ["O", 0.1102, 0.5393, 0.5518], ["O", 0.3619, 0.5868, 0.7356], ["O", 0.3317, 0.6163, 0.4965], ["O", 0.5238, 0.9298, 0.496], ["O", 0.546, 0.4046, 0.7409], ["Er", 0.1035, 0.5494, 0.9039], ["Si", 0.1725, 0.1404, 0.6005], ["O", 0.4913, 0.5068, 0.6652], ["O", 0.3693, 0.7388, 0.6518], ["Si", 0.041, 0.8026, 0.7174], ["O", 0.7398, 0.6883, 0.8915], ["O", 0.6273, 0.8983, 0.8643], ["Er", 0.8089, 0.3156, 0.8996], ["O", 0.2717, 0.5334, 0.9444], ["O", 0.0982, 0.6334, 0.9805], ["O", 0.9784, 0.2256, 0.9464], ["O", 0.1222, 0.627, 0.4512], ["Si", 0.367, 0.9073, 0.8078], ["Si", 0.0215, 0.6506, 0.5698], ["O", 0.7287, 0.1941, 0.5811], ["O", 0.0037, 0.8199, 0.769], ["O", 0.8871, 0.8341, 0.8364], ["O", 0.032, 0.1318, 0.5839], ["Si", 0.5377, 0.3999, 0.8422], ["Er", 0.4754, 0.5311, 0.9275], ["Er", 0.7715, 0.0916, 0.729], ["Er", 0.6216, 0.0733, 0.8215], ["Er", 0.2784, 0.4513, 0.5308], ["Er", 0.4587, 0.8575, 0.9057], ["Si", 0.8557, 0.8093, 0.7861], ["O", 0.6203, 0.2091, 0.9674], ["O", 0.5124, 0.7134, 0.9566], ["O", 0.5923, 0.5175, 0.8158], ["Er", 0.883, 0.1923, 0.5431], ["O", 0.4894, 0.0451, 0.9223], ["O", 0.7639, 0.9079, 0.7651], ["O", 0.5367, 0.9953, 0.5856], ["O", 0.8695, 0.8617, 0.4531], ["O", 0.9065, 0.3773, 0.5592], ["Er", 0.498, 0.6381, 0.6115], ["O", 0.3198, 0.8844, 0.8573], ["O", 0.4724, 0.8007, 0.7938], ["O", 0.5421, 0.2398, 0.6374], ["O", 0.854, 0.3749, 0.9868], ["O", 0.2339, 0.8323, 0.4779], ["Er", 0.184, 0.4681, 0.7186], ["Er", 0.1814, 0.6908, 0.6431], ["Er", 0.441, 0.2308, 0.7548], ["O", 0.8242, 0.3666, 0.8215], ["O", 0.5635, 0.4809, 0.4836], ["O", 0.8795, 0.8714, 0.9858], ["Er", 0.1524, 0.932, 0.5311], ["O", 0.9402, 0.2082, 0.8643], ["Si", 0.8524, 0.3884, 0.6894], ["O", 0.9238, 0.7046, 0.9409], ["O", 0.1864, 0.1134, 0.6536], ["O", 0.5441, 0.2692, 0.8178], ["O", 0.6334, 0.1136, 0.4569], ["Si", 0.1494, 0.1577, 0.789], ["O", 0.9387, 0.4831, 0.4734], ["O", 0.7179, 0.6724, 0.4718], ["O", 0.1008, 0.7776, 0.5719], ["O", 0.7217, 0.5492, 0.96], ["O", 0.1605, 0.6755, 0.8574], ["O", 0.364, 0.9973, 0.6963], ["Si", 0.4915, 0.5261, 0.7173], ["O", 0.8802, 0.671, 0.5507], ["Si", 0.2192, 0.0322, 0.6963], ["O", 0.7825, 0.279, 0.4859], ["Si", 0.5545, 0.8984, 0.5488], ["O", 0.584, 0.6422, 0.7268], ["Er", 0.324, 0.6493, 0.8165], ["O", 0.0242, 0.2398, 0.7845], ["O", 0.1373, 0.9051, 0.6964], ["Er", 0.7407, 0.7247, 0.6904], ["O", 0.4212, 0.0417, 0.8], ["O", 0.7101, 0.7076, 0.6207], ["O", 0.3679, 0.8781, 0.9805], ["O", 0.2619, 0.2551, 0.8025], ["O", 0.2147, 0.2878, 0.5949], ["Er", 0.7316, 0.468, 0.7673], ["Er", 0.3727, 0.3613, 0.6393], ["O", 0.9014, 0.4967, 0.9039], ["Si", 0.62, 0.1021, 0.9305], ["O", 0.7203, 0.9991, 0.9515], ["Er", 0.5323, 0.0248, 0.6528], ["O", 0.8049, 0.5253, 0.7031], ["O", 0.0094, 0.0226, 0.4918], ["O", 0.3638, 0.3747, 0.4615], ["O", 0.1863, 0.1052, 0.7416], ["O", 0.7814, 0.3409, 0.6457], ["O", 0.7192, 0.1055, 0.6611], ["O", 0.211, 0.0543, 0.9529], ["Si", 0.2457, 0.3854, 0.8299], ["O", 0.8117, 0.3007, 0.7296], ["Er", 0.042, 0.4091, 0.6116], ["O", 0.6972, 0.8388, 0.547], ["Si", 0.6927, 0.2257, 0.6298], ["Si", 0.8182, 0.6058, 0.9238], ["O", 0.2528, 0.0429, 0.5738]]}, "definitions": "The barrier for holes is the channel's valence edge less the insulator's, and that for electrons is the insulator's conduction edge less the channel's. By our own rule, the glass's valence edge passes over one filled level for every 20 anions, which in oxides usually puts it 0.2 to 0.7 eV under the highest, and with nitrogen can put it further. Its conduction edge passes over up to as many empty levels that are spread over fewer than ten atoms.", "run_times": ["r²SCAN and HSE06 on the channel's crystal in our DFT code (8 atoms): 26 s on 16 vCPUs (Intel Xeon).", "melt, quench and vibrations of the glass with PET-MAD, 6 runs (108 atoms): 852 to 1,133 s each on 4 vCPUs (Intel Xeon).", "r²SCAN relaxation of the glass in our DFT code, 6 runs (108 atoms): 168 to 344 s each on 16 vCPUs (AMD EPYC).", "levels of the glass in our DFT code, once with HSE06 and twice with dielectric-dependent PBE0, 6 runs (108 atoms): 267 to 700 s each on 16 vCPUs (AMD EPYC, Intel Xeon).", "melt and quench of the insulator on the channel with PET-MAD, 10 runs (220 atoms): 887 to 1,510 s each on 16 vCPUs (AMD EPYC, Intel Xeon).", "r²SCAN relaxation of the stack in our DFT code, 10 runs (220 atoms): 114 to 367 s each on 16 vCPUs (AMD EPYC, Intel Xeon)."]}